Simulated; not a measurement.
{"formula": "Cr2CoIr", "space_group": "P4/mmm", "property": "optical response and colour of a metal", "method": {"name": "r²SCAN", "program": "dft", "known_error": "In our tests on 21 metals, its reflectance near 633 nm missed the measured one by 4 percentage points in the median, but by 19 to 28 in copper, TiN and AuAl₂, and in an earlier test by 38 in VN."}, "notes": ["The spectrum is that of independent particles, without local fields or spin–orbit coupling. The free electrons' damping isn't calculated, but taken as 0.1 eV. The transitions between bands are smeared by 0.1 eV, and their lifetimes, which would smooth peaks and dips, are left out.", "A reflectance is a flat surface's at normal incidence, and the colour is that of its mirror reflection in daylight. They and ε are means over polarisations. The film is free-standing and has that mean ε, and the sunlight is AM1.5G. The sphere is far smaller than the wavelength, and a value for a range is a mean over photon energy. The dip is the lowest clear local minimum from 390 to 750 nm, and its place is only rough.", "These are the figures of the magnetic order that is given, and can change much with that order. The plasma energy and colour can be far off if the moments are false. Its magnetic order, with its orbitals, has less symmetry than the structure, and so adds to any difference between polarisations. Domains, or warmth, would average that part out.", "The lowest plasmon is taken as the first energy at which ε₁ rises through zero with an ε₂ under 2, or under 5 if that zero is sharp. The strongest peak of energy loss can lie far higher. Over 8 eV ε₁ often grazes zero, so the plasmon can be many eV wide, and another zero could have counted. Its energy hasn't been tested against measurement.", "The remaining notes are on the crystal's structure and ground state.", "r²SCAN puts the magnetic metals Cr, Fe and Co too low in energy beside many of their compounds, so one that has been made can seem unstable, most of all where that element is among its competing phases.", "r²SCAN can give a metal moments that are too large, or that the real one lacks, and can choose the wrong order.", "r²SCAN's large moments on Cr made several metals' volumes over 5% too large in our tests."], "caution": "The crystal's structure or ground state is in some doubt; see the notes after the results.", "structure": {"cell": {"a": 3.656, "c": 3.801}, "sites": [["Cr", "2e", 0, 0.5, 0.5], ["Co", "1a", 0, 0, 0], ["Ir", "1c", 0.5, 0.5, 0]], "relaxed_in": "r²SCAN", "starting_structure": "a calculated one from the Alexandria database"}, "values": {"unscreened_plasma_energy_of_free_electrons_eV": 5.51, "polarisation_of_plasmon_and_onset": "across c", "lowest_plasmon_eV": 11.8, "interband_onset_eV": null, "reflectance_percent": {"450 nm": 63, "550 nm": 60, "633 nm": 56, "650 nm": 56}, "permittivity_at_633_nm": {"ε1": 7.7, "ε2": 28}, "dip_in_reflectance": {"wavelength_nm": 640, "reflectance_percent": 56}, "interband_ε2": {"0.5 eV": 62, "0.75 eV": 50, "1 eV": 34, "1.25 eV": 31, "1.5 eV": 35, "2 eV": 28, "3 eV": 29, "5 eV": 7.9}, "colour_CIELAB": {"L*": 82, "a*": -2, "b*": -3, "C*": 4}, "sunlight_absorbed_by_an_opaque_piece_percent": 37, "daylight_through_a_10_nm_film_percent": 12, "width_of_hyperbolic_range_eV": null, "absorption_of_a_small_sphere_in_water_um2_per_um3": {"400 to 700 nm": 8.1, "700 to 1350 nm": 4.1}, "mean_interband_ε2_from_800_to_2500_nm": 41}, "ground_state": {"method": "r²SCAN", "program": "dft", "energy_above_hull_meV_per_atom": 105, "magnetic_order": "ferrimagnetic"}, "notes_on_the_results": {"notes": ["The plasmon is given for light polarised across c, where the crystal conducts best. That polarisation's ε₁ first rises through zero at 1.16 eV, but with an ε₂ of 31 that is too damped to count as a plasmon. The lowest zero that is sharp, or has little loss, is the plasmon at 11.80 eV.", "Up to 8 eV, the mean ε₂ of the transitions between bands has a local peak of 36 at 2.4 eV. For light polarised across c, the ε₂ of the transitions between bands is already over 1 at 0.3 eV, the lowest energy that is looked at, so no onset is given. A clear window, in which it stays under 1 just above the plasmon, is looked for only where the plasmon lies under 5 eV.", "At 633 nm, depending on the polarisation, the reflectance runs from 53 to 59%, a contrast of 6 points.", "The absorption of a small sphere of it in water has no strong, clear peak between 0.5 and 5 eV, but rises to 60 μm² per μm³ by 5 eV. The sphere's plasmon needs ε₁ near −3.5 and a small ε₂.", "From 1.00 eV to 1.72 eV, ε₁ is negative for one polarisation and positive for another, and that is the widest of several such stretches. But to count as hyperbolic it has to be larger in size than ε₂ in both, and no such range is 0.05 eV wide. Within that stretch it comes nearest at 1.16 eV, where ε is 0.06 + 31i across c and −5.0 + 33i along c.", "The order of its spins splits polarisations that the structure makes alike, so its contrast between polarisations and any hyperbolic range may owe something to that order, and aren't given as values.", "The remaining notes are on the crystal's structure and ground state.", "In its magnetic order, a distortion strains the crystal by up to 1.4%, which is averaged out in the structure that is given."]}, "run_times": {"this_property": ["r²SCAN single point with independent-particle optics (4 atoms, 4,056 k-points, 2,028-point k-mesh for the optics, 70 bands, k·p interpolation between the k-points, spin-polarised): 55 s on 16 vCPUs (AMD EPYC)."]}}